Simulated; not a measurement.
{"formula": "Al2Si2O5(OH)4", "space_group": "Cc", "property": "band gap under pressure", "method": {"name": "r²SCAN+rVV10, from cells of slightly less and more volume with the shape and atoms relaxed, at 0 K", "program": "dft", "known_error": "In our tests of r²SCAN on nine mostly stiff crystals without moments, the gap's dE/d ln V was on average 1.0 eV from the measured one and its dE/dP 7 meV per GPa, though a soft crystal's error per GPa can be many times that."}, "notes": ["Its molecules, chains or layers are only weakly bound to one another, so the modulus, and any slope per GPa, is rough.", "The remaining notes are on the crystal's structure and ground state.", "The gap in r²SCAN+rVV10 is typically 20 to 30% too narrow, by our tests."], "values": {"gap_slope_with_pressure_meV_per_GPa": 50.5, "gap_slope_with_log_volume_eV": -2.71, "least_direct_gap_slope_with_log_volume_eV": -2.05, "hydrostatic_bulk_modulus_GPa": 53.6}, "measured": ["Measured on Al2Si2H4O9 (P1): bulk modulus 66.39 GPa (powder, synchrotron X-ray diffraction in a diamond anvil cell to 3 GPa).", "Measured on Al2Si2O5(OH)4 (kaolinite, P1): bulk modulus 47.9 GPa."], "structure": {"cell": {"a": 5.115, "b": 8.864, "c": 14.312, "beta": 94.86}, "sites": [["Al", "4a", 0, 0.089, 0], ["Al", "4a", 0.0064, 0.2464, 0.4992], ["H", "4a", 0.1407, 0.2398, 0.8669], ["H", "4a", 0.1181, 0.078, 0.3676], ["H", "4a", 0.0774, 0.4849, 0.4144], ["H", "4a", 0.4278, 0.1729, 0.5793], ["Si", "4a", 0.39, 0.1038, 0.1908], ["Si", "4a", 0.4023, 0.4322, 0.1914], ["O", "4a", 0.1141, 0.0783, 0.435], ["O", "4a", 0.1243, 0.4891, 0.2231], ["O", "4a", 0.1314, 0.0425, 0.238], ["O", "4a", 0.1722, 0.3942, 0.4323], ["O", "4a", 0.1749, 0.2342, 0.9341], ["O", "4a", 0.3326, 0.2668, 0.5742], ["O", "4a", 0.333, 0.1153, 0.0787], ["O", "4a", 0.4067, 0.4236, 0.0792], ["O", "4a", 0.4595, 0.2668, 0.238]], "relaxed_in": "r²SCAN+rVV10", "starting_structure": "a measured one from the Crystallography Open Database"}, "ground_state": {"method": "r²SCAN+rVV10", "program": "dft", "energy_above_hull_meV_per_atom": 9, "band_gap_eV": 5.84, "magnetic_order": "none"}, "notes_on_the_results": {"notes": ["With 2% less and more volume (steps of 0.02 in ln V), and the shape and atoms relaxed, the pressure changes by +1.07 and −1.07 GPa, which is a bulk modulus of 53.6 GPa. Each 1% of volume changes a by 0.26%, b by 0.27% and c by 0.55%, and the angles too.", "The r²SCAN+rVV10 gap changes by +54 meV when squeezed and by −55 meV when stretched, so dE/d ln V is −2.71 eV and dE/dP is 50.5 meV per GPa.", "The least direct gap changes by +42 meV when squeezed and by −40 meV when stretched, so its dE/d ln V is −2.05 eV and its dE/dP is 38.2 meV per GPa."]}, "run_times": {"this_property": ["r²SCAN+rVV10 relaxation in a fixed cell, 9 runs (34 atoms, 120 k-points): from 22 s (4 steps) to 75 s (5 steps) on 16 vCPUs, summing to 6.8 min.", "r²SCAN+rVV10 single point with band energies, 3 runs (34 atoms, 30 k-points, bands at 37 k-points): 8 to 12 s each on 16 vCPUs (AMD EPYC), summing to 30 s.", "Together these used 1.9 vCPU-hours."]}}